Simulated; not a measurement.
{"formula": "KCoNpS3", "space_group": "P2_1/m", "property": "Mössbauer parameters", "of": {"nucleus": "237Np"}, "method": {"name": "r²SCAN", "program": "dft", "known_error": "In our tests its isomer shifts missed 6 measured ones by 6 mm/s on average, of a range of 92."}, "notes": ["The parameters are for atoms at rest. They are calculated with harder PAW data than usual. Velocities are for the γ ray of 59.54 keV. The coupling is eQVzz, for the ground level's tabulated quadrupole moment Q of +3886 mb (Stone, IAEA, INDC(NDS)-0833, 2021).", "The isomer shift is against NpAl₂, from the density at the nucleus by a straight line that is fitted to the measured shifts of 6 sites. So few sites, of which only one is in a metal, make the known error itself unsure. The one of Np(VI) was missed by 16 mm/s when it was left out of the fit. We haven't compared this nucleus's calculated couplings with measured ones.", "Spin–orbit coupling is left out, which can move the gradients at and beside Np. In our tests it moved some heavy elements' by next to nothing, and Bi's in Bi₂Se₃ by over half.", "The gradients are those of the magnetic state, whose order, uneven filling of the orbitals or slight distortion can give a site a gradient or an asymmetry that the structure's symmetry forbids.", "The remaining notes are on the crystal's structure and ground state.", "A partly filled 5f shell has several states in r²SCAN, and a calculation can end in one that is up to 0.1 eV per atom above the lowest, with another gap and another ranking of the magnetic orders.", "The ground state's moments on neptunium are the spins alone, without the orbital moments that spin–orbit coupling brings. The real moments on neptunium, and their order, may be quite different, or they may vanish.", "r²SCAN puts the filled 5f levels of neptunium too high and the empty ones too low, which can close a gap.", "The ground state's two gaps alone don't show whether spin–orbit coupling has inverted the bands.", "r²SCAN can give a metal moments that are too large, or that the real one lacks, and can choose the wrong order."], "caution": "The crystal's structure or ground state is in some doubt; see the notes after the results.", "values": {"sites": {"Np": {"isomer_shift_mm_per_s": 5, "quadrupole_coupling_mm_per_s": null}}}, "structure": {"cell": {"a": 8.773, "b": 3.988, "c": 9.067, "beta": 107.54}, "sites": [["K", "2e", 0.1956, 0.25, 0.2284], ["Co", "2e", 0.0854, 0.25, 0.5789], ["Np", "2e", 0.6788, 0.25, 0.1633], ["S", "2e", 0.1159, 0.25, 0.8472], ["S", "2e", 0.5431, 0.25, 0.8461], ["S", "2e", 0.8043, 0.25, 0.4761]], "relaxed_in": "r²SCAN", "starting_structure": "a calculated one from the Alexandria database"}, "ground_state": {"method": "r²SCAN", "program": "dft", "energy_above_hull_meV_per_atom": 32, "magnetic_order": "antiferromagnetic", "kind_of_order_is_decided_in_this_method": false}, "notes_on_the_results": {"notes": ["At Np the calculation gives a quadrupole coupling eQVzz of +25.72 mm/s, from Vzz = +13.1 at 59° to its shortest bond (to S) and η = 0.16, with Vzz in 10²¹ V/m².", "No quadrupole coupling is given as a value, since the f shell may be partly filled, and this calculation can't be relied on for which of its orbitals are filled.", "No hyperfine field is given, since at Np it usually comes mostly from the 5f electrons' orbital moment, which needs spin–orbit coupling.", "The remaining notes are on the crystal's structure and ground state.", "The magnetic order is undecided, since the lowest states are too close to rank with confidence.", "The ground state's bands, in r²SCAN, touch or overlap only slightly, and that functional can close a real gap."]}, "run_times": {"this_property": ["r²SCAN single point with electric field gradients (24 atoms, 320 k-points, spin-polarised, 800 eV cutoff): 9.1 min on 32 vCPUs (Intel Xeon).", "r²SCAN single point with electric field gradients (24 atoms, 160 k-points, spin-polarised, 800 eV cutoff): 7.9 min on 16 vCPUs (Intel Xeon).", "Together these used 6.9 vCPU-hours."]}}